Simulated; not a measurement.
{"formula": "AgAlSi2O6", "space_group": "C2/c", "property": "core-level shift in X-ray photoemission", "of": {"line": "Al 2p", "reference": "aluminium, in space group 225"}, "method": {"name": "r²SCAN without spin–orbit coupling, with a core electron taken out of one atom in a supercell of 60 atoms, and the valence electrons relaxed (ΔSCF). Our own script subtracts the reference crystal's result", "program": "VASP 6.6.1, with our DFT code and pydefect 0.10.1 for a charged supercell's images", "known_error": "In our tests on 16 lines of oxides with a gap, 11 shifts were 0.4 to 1.5 eV above the measured ones, by 1.1 on average, and the others, which were Ti's and those of the narrow-gap Bi₂O₂Se, were up to 0.8 below them."}, "notes": ["The hole leaves the supercell charged. The screening part includes a correction of +0.82 eV for its periodic images, with the electrons' permittivity of 2.7 to 2.8 that our DFT code gives in r²SCAN.", "Where Al is bonded to oxygen or fluorine, as here, its line is less sure than usual. In our tests on oxides, a second code's shifts differed from VASP's by 0.3 to 0.5 eV.", "Counted from the valence band's top, as the known error's measurements of such crystals are too, a shift tells as much of that top as of the atom's charge. Counted from the Fermi level, as most spectra are, the line would lie higher by up to that top's real distance from the conduction band. The top is r²SCAN's, whose error differs between kinds of state, so a small shift between two crystals with unlike tops may be the functional's.", "A positive shift is a higher binding energy than the reference's. The initial-state part is from the level's depth in the ground state, and the screening part is positive where the hole is screened less well than in the reference. Satellites, vibrations and surfaces are left out.", "The level's depth is from the crystal's own cell, and the screening part from two runs of the supercell with the same settings, with the hole and without. There the hole's atom is a species of its own, and the others may have softer PAW files.", "The reference was calculated at its measured structure.", "The remaining notes are on the crystal's structure and ground state.", "r²SCAN puts Cu's and Ag's filled d levels too high, so such a compound's gap is typically 0.8 to 1.5 eV too narrow, and can close."], "structure": {"cell": {"a": 9.943, "b": 10.891, "c": 5.254, "beta": 113.27}, "sites": [["Ag", "4e", 0, 0.093, 0.25], ["Al", "4e", 0, 0.7737, 0.25], ["Si", "8f", 0.2013, 0.4184, 0.1791], ["O", "8f", 0.0925, 0.3061, 0.0517], ["O", "8f", 0.1272, 0.125, 0.7018], ["O", "8f", 0.1775, 0.4773, 0.4426]], "relaxed_in": "r²SCAN", "starting_structure": "a calculated one from the Alexandria database"}, "values": {"binding_energy_from_the_valence_band_top_eV": 72.99, "binding_energy_shift_eV": 0.29, "initial_state_part_eV": -2.52, "screening_part_eV": 2.81, "counted_from": "the valence band's top", "reference_counted_from": "the Fermi level"}, "ground_state": {"method": "r²SCAN", "program": "our DFT code", "energy_above_hull_meV_per_atom": 45, "magnetic_order": "none"}, "run_times": {"this_property": ["Our DFT code, r²SCAN DFPT permittivity and Born charges with their ground state (20 atoms, 80 k-points, further k-points of its own for the field's response): 33 s on 16 vCPUs (Intel Xeon).", "pydefect, image-charge correction: 2 s on 4 vCPUs (AMD EPYC).", "Its runs, timed or not, include those on its reference."]}}